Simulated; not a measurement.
{"formula": "LaPt2Ge2", "space_group": "P2_1/m", "property": "optical response and colour of a metal", "method": {"name": "r²SCAN", "program": "dft", "known_error": "In our tests on 21 metals, its reflectance near 633 nm missed the measured one by 4 percentage points in the median, but by 19 to 28 in copper, TiN and AuAl₂, and in an earlier test by 38 in VN."}, "notes": ["The spectrum is that of independent particles, without local fields or spin–orbit coupling. The free electrons' damping isn't calculated, but taken as 0.1 eV. The transitions between bands are smeared by 0.1 eV, and their lifetimes, which would smooth peaks and dips, are left out.", "A reflectance is a flat surface's at normal incidence, and the colour is that of its mirror reflection in daylight. They and ε are means over polarisations. The film is free-standing and has that mean ε, and the sunlight is AM1.5G. The sphere is far smaller than the wavelength, and a value for a range is a mean over photon energy.", "r²SCAN misplaces the f levels of La, so the transitions from or to them are unreliable.", "The lowest plasmon is taken as the first energy at which ε₁ rises through zero with an ε₂ under 2, or under 5 if that zero is sharp. The strongest peak of energy loss can lie far higher. Over 8 eV ε₁ often grazes zero, so the plasmon can be many eV wide, and another zero could have counted. Its energy hasn't been tested against measurement."], "caution": "The crystal's structure or ground state is in some doubt; see the notes after the results.", "structure": {"cell": {"a": 4.443, "b": 4.429, "c": 9.911, "beta": 90.53}, "sites": [["La", "2e", 0.248, 0.25, 0.2546], ["Pt", "2e", 0.2539, 0.25, 0.6215], ["Pt", "2e", 0.7776, 0.25, 0.0011], ["Ge", "2e", 0.2703, 0.25, 0.8737], ["Ge", "2e", 0.7519, 0.25, 0.5003]], "relaxed_in": "r²SCAN", "starting_structure": "a calculated one from the Open Quantum Materials Database"}, "values": {"unscreened_plasma_energy_of_free_electrons_eV": 4.39, "least_unscreened_plasma_energy_over_polarisations_eV": 2.18, "polarisation_of_plasmon_and_onset": "in the direction in which the crystal conducts best", "lowest_plasmon_eV": 13.22, "interband_onset_eV": null, "reflectance_percent": {"450 nm": 43, "550 nm": 43, "633 nm": 53, "650 nm": 54}, "permittivity_at_633_nm": {"ε1": -3.0, "ε2": 13}, "interband_ε2": {"0.5 eV": 60, "0.75 eV": 46, "1 eV": 32, "1.25 eV": 25, "1.5 eV": 18, "2 eV": 13, "3 eV": 8.2, "5 eV": 8.6}, "plasmonic_quality_−ε1/ε2_at_633_nm": 0.23, "colour_CIELAB": {"L*": 73, "a*": 6, "b*": 4, "C*": 7}, "sunlight_absorbed_by_an_opaque_piece_percent": 43, "daylight_through_a_10_nm_film_percent": 37, "width_of_hyperbolic_range_eV": 0.0, "absorption_of_a_small_sphere_in_water_um2_per_um3": {"400 to 700 nm": 21, "700 to 1350 nm": 6.5}, "mean_interband_ε2_from_800_to_2500_nm": 35}, "ground_state": {"method": "r²SCAN", "program": "dft", "energy_above_hull_meV_per_atom": 11, "magnetic_order": "none"}, "notes_on_the_results": {"notes": ["The free electrons' plasma energy is 4.39 eV (5.2 along b, 5.1 along a and 2.2 along c). The plasmon is given for light polarised in the direction in which the crystal conducts best. That polarisation's ε₁ first rises through zero at 2.19 eV, but with an ε₂ of 12 that is too damped to count as a plasmon. The lowest zero that is sharp, or has little loss, is the plasmon at 13.22 eV.", "Up to 8 eV, the mean ε₂ of the transitions between bands has a local peak of 11 at 4.0 eV. For light polarised in the direction in which the crystal conducts best, the ε₂ of the transitions between bands is already over 1 at 0.3 eV, the lowest energy that is looked at, so no onset is given. A clear window, in which it stays under 1 just above the plasmon, is looked for only where the plasmon lies under 5 eV.", "At 633 nm, depending on the polarisation, the reflectance runs from 50 to 58%, a contrast of 8 points.", "The absorption of a small sphere of it in water has no strong, clear peak between 0.5 and 5 eV, but rises to 48 μm² per μm³ by 5 eV. The sphere's plasmon needs ε₁ near −3.5 and a small ε₂.", "From 5.47 eV to 6.49 eV, ε₁ is negative for one polarisation and positive for another, and that is the widest of several such stretches. But to count as hyperbolic it has to be larger in size than ε₂ in both, and no such range is 0.05 eV wide. Within that stretch it comes nearest at 6.07 eV, where ε is −1.2 + 7.8i along c and 1.4 + 8.6i along b.", "The remaining notes are on the crystal's structure and ground state.", "The crystal lies 11 meV per atom above another structure of this formula, one from the Materials Project in space group P2_1/c."]}, "run_times": {"this_property": ["r²SCAN single point with independent-particle optics (10 atoms, 294 k-points, 147-point k-mesh for the optics, 179 bands, k·p interpolation between the k-points): 3.0 min on 4 vCPUs (Intel Xeon)."]}}